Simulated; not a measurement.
{"formula": "NaGaGe2O6", "space_group": "C2/c", "property": "dielectric response", "method": {"name": "r²SCAN perturbation theory, at 0 K", "program": "dft", "known_error": "In our tests against measurements, in r²SCAN, electronic permittivities of main-group and closed-shell compounds were typically 4% too high (65 crystals), and static ones under 20 were 4% off (85, mostly measured at room temperature)."}, "notes": ["The indices and the reflectance, at normal incidence, hold well below the gap and above the vibrations, and the polarisability is by Clausius and Mossotti's relation. A single permittivity is a mean over directions, and the single index and the reflectance follow from the mean electronic permittivity. The principal indices are listed lowest first, and the birefringence is their spread.", "Tensors have x along a and y in the plane of a and b, and a Born tensor is that of the atom at its site's listed position, with a row for each direction of the field. An element's sites are numbered in the structure's order.", "The listed frequencies are harmonic, at Γ and transverse, with each degenerate set given once. Stability away from Γ wasn't calculated.", "The remaining notes are on the crystal's structure and ground state.", "The gap in r²SCAN is typically 20 to 30% too narrow, by our tests."], "structure": {"cell": {"a": 9.92, "b": 8.81, "c": 5.465, "beta": 107.34}, "sites": [["Na", "4e", 0, 0.1959, 0.25], ["Ga", "4e", 0, 0.593, 0.25], ["Ge", "8f", 0.2116, 0.0962, 0.7734], ["O", "8f", 0.1034, 0.4188, 0.1269], ["O", "8f", 0.1374, 0.0132, 0.9946], ["O", "8f", 0.142, 0.2749, 0.692]], "relaxed_in": "r²SCAN", "starting_structure": "a measured one from the Crystallography Open Database"}, "values": {"static_permittivity": 9.05, "electronic_permittivity": 3.29, "ionic_permittivity": 5.76, "refractive_index": 1.81, "principal_refractive_indices": [1.804, 1.815, 1.823], "birefringence": 0.019, "reflectance_below_the_gap": 0.084, "electronic_polarisability_Å3_per_formula_unit": 11.8, "static_permittivity_tensor": [[8.44, 0, 0.1], [0, 8.93, 0], [0.1, 0, 9.77]], "electronic_permittivity_tensor": [[3.29, 0, 0.03], [0, 3.29, 0], [0.03, 0, 3.29]], "born_charges_e": [{"site": "Na", "mean": 1.12, "tensor": [[1.15, 0, 0.01], [0, 1.1, 0], [0.01, 0, 1.12]]}, {"site": "Ga", "mean": 3.44, "tensor": [[3.64, 0, 0.06], [0, 3.41, 0], [0.08, 0, 3.26]]}, {"site": "Ge", "mean": 3.38, "tensor": [[3.12, -0.52, -0.04], [-0.08, 3.44, -0.03], [-0.05, 0.09, 3.59]]}, {"site": "O1", "mean": -1.96, "tensor": [[-2.27, 0.44, -0.28], [0.29, -1.64, -0.28], [-0.23, -0.16, -1.98]]}, {"site": "O2", "mean": -1.84, "tensor": [[-1.46, -0.24, 0.3], [-0.21, -1.7, 0.67], [0.28, 0.78, -2.37]]}, {"site": "O3", "mean": -1.86, "tensor": [[-1.78, 0.68, -0.02], [0.66, -2.35, 0.06], [-0.04, 0.07, -1.44]]}], "infrared_active_frequencies_cm-1": [112, 140, 159, 196, 199, 204, 211, 222, 250, 252, 275, 275, 335, 345, 360, 378, 394, 446, 488, 507, 511, 705, 713, 811, 838, 849, 925], "permittivity_that_each_adds": [0.08, 0.12, 0.33, 0.31, 0.15, 0.13, 0.16, 0.74, 0.02, 0.08, 0.1, 0.9, 0.14, 0.59, 0.11, 0.66, 0.11, 0.04, 0.09, 0.14, 0.02, 0.3, 0.0, 0.19, 0.17, 0.03, 0.02], "other_optical_frequencies_cm-1": [92, 106, 111, 138, 157, 158, 172, 184, 209, 230, 246, 261, 275, 279, 302, 306, 351, 373, 400, 439, 442, 483, 535, 557, 758, 791, 817, 820, 867, 929], "highest_polar_longitudinal_frequency_cm-1": 951}, "ground_state": {"method": "r²SCAN", "program": "dft", "energy_above_hull_meV_per_atom": 0, "magnetic_order": "none"}, "notes_on_the_results": {"notes": ["Of the 5.76 that the ions add to the mean permittivity, 0.90 comes from the vibration at 275 cm⁻¹ (kinetic energy 67% O, 19% Ga and 14% Ge), 0.74 from that at 222 cm⁻¹ (50% O and 34% Ge) and 0.66 from that at 378 cm⁻¹ (61% O, 23% Ga and 17% Ge). The lowest vibration that adds 0.1 or more is at 140 cm⁻¹ (60% Na, 19% Ga and 11% O), and adds 0.12. The polar vibrations' mean frequency, weighted by what each adds and taken over inverse squares, is 262 cm⁻¹. That leaves out those under 140 cm⁻¹, which together add only 0.08.", "The lowest optical vibration's kinetic energy is 65% O and 33% Ge, and the highest one's 96% O.", "The structure's symmetry forbids piezoelectricity."]}, "run_times": {"this_property": ["r²SCAN DFPT Γ-point phonons, permittivity and Born charges with their ground state (20 atoms, 45 k-points, further k-points of its own for the field's response): 84 s on 16 vCPUs (Intel Xeon)."]}}